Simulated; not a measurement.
{"formula": "LaCrO4", "space_group": "P2_1/c", "property": "electric field gradients and quadrupole couplings", "method": {"name": "r²SCAN+U (U = 1 eV on Cr)", "program": "dft", "known_error": "In our tests on 74 crystals, none a known magnet or with a U, 83 quadrupole couplings lay typically 10% from the measured ones, but small ones can be far off, and in four salts with nearly degenerate d orbitals Fe's Mössbauer splittings were mostly 1.6 to 3 times too large."}, "notes": ["The gradients are for atoms at rest. Vzz is the tensor's principal value of largest size. A coupling is the size of eQVzz/h, for the isotope's tabulated quadrupole moment Q (Stone, IAEA, INDC(NDS)-0833, 2021). A site's number counts its element's sites in the structure's order.", "The gradients are those of the magnetic state, whose order, uneven filling of the orbitals or slight distortion can give a site a gradient or an asymmetry that the structure's symmetry forbids. Where it makes a site's atoms differ, the largest is given. An NQR line leaves out the hyperfine field of that order, which would split it.", "The remaining notes are on the crystal's structure and ground state.", "r²SCAN+U can choose the wrong magnetic order, or give one to a crystal that really has none."], "caution": "Some of these results are doubtful; see the notes after them.", "values": {"sites": {"La": {"Vzz_1e21_V_per_m2": 11.6, "asymmetry": 0.48, "Vzz_axis": "at 71° to its shortest bond (to O)", "isotope": "139La", "quadrupole_coupling_size_MHz": 57.7, "highest_NQR_line_MHz": 12.1}, "Cr": {"Vzz_1e21_V_per_m2": -6.13, "asymmetry": 0.77, "isotope": "53Cr", "quadrupole_coupling_size_MHz": 22.2, "highest_NQR_line_MHz": 12.2}, "O1": {"Vzz_1e21_V_per_m2": -3.67, "asymmetry": 0.81, "isotope": "17O", "quadrupole_coupling_size_MHz": 2.27, "highest_NQR_line_MHz": 0.62}, "O2": {"Vzz_1e21_V_per_m2": 4.11, "asymmetry": 0.96, "isotope": "17O", "quadrupole_coupling_size_MHz": 2.55, "highest_NQR_line_MHz": 0.678}, "O3": {"Vzz_1e21_V_per_m2": -4.7, "asymmetry": 0.59, "isotope": "17O", "quadrupole_coupling_size_MHz": 2.91, "highest_NQR_line_MHz": 0.825}, "O4": {"Vzz_1e21_V_per_m2": -4.24, "asymmetry": 0.83, "isotope": "17O", "quadrupole_coupling_size_MHz": 2.62, "highest_NQR_line_MHz": 0.714}}}, "structure": {"cell": {"a": 6.687, "b": 7.225, "c": 8.346, "beta": 125.24}, "sites": [["La", "4e", 0.1794, 0.1566, 0.2819], ["Cr", "4e", 0.31, 0.6659, 0.1962], ["O", "4e", 0.1003, 0.6611, 0.6081], ["O", "4e", 0.1809, 0.0004, 0.7544], ["O", "4e", 0.3419, 0.6145, 0.0143], ["O", "4e", 0.395, 0.2105, 0.1212]], "relaxed_in": "r²SCAN+U (U = 1 eV on Cr)", "starting_structure": "a calculated one from the Materials Project"}, "ground_state": {"method": "r²SCAN+U", "program": "dft", "energy_above_hull_meV_per_atom": 0, "magnetic_order": "ferromagnetic", "kind_of_order_is_decided_in_this_method": false}, "notes_on_the_results": {"notes": ["Where the asymmetry is near 1, Vzz's sign and axis say little.", "The remaining notes are on the crystal's structure and ground state.", "The magnetic order is undecided, since the lowest states are too close to rank with confidence.", "The electrons with a U may settle in several states, and this is the lowest that a search found in this cell.", "In our tests on oxides of tetravalent or pentavalent Cr, so narrow a gap in r²SCAN with a U was typically a quarter of HSE06's. So it may be several times too narrow, though the only one that we could set against measurement was too wide."]}, "run_times": {"this_property": ["r²SCAN+U single point with electric field gradients (24 atoms, 126 k-points, spin-polarised): 38 s on 16 vCPUs (AMD EPYC)."]}}